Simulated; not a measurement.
{"formula": "Ba4TeSeS2", "space_group": "P2/m", "property": "refractive index and optical absorption", "method": {"name": "r²SCAN+rVV10 by independent particles, moved to HSE06's gap, without excitons, local fields, phonons or spin–orbit coupling", "program": "dft", "known_error": "In our tests on 54 crystals with direct gaps over 1.2 eV, it missed the refractive index measured below the gap by 3% on average, while Abbe numbers were about a quarter too high, and absorption near the edge was often only half the measured."}, "notes": ["If p, d or f levels of Te form a band edge, spin–orbit coupling mixes them, which can brighten a weak or forbidden transition, though not one that parity forbids, and can shrink the spread between polarisations.", "The onsets share the error of HSE06's gap. In our tests on 150 semiconductors to which it gave 1 to 4 eV, HSE06 missed the measured gap by 0.3 eV on average, and was up to about 1 eV too narrow in ionic ones.", "The remaining notes are on the crystal's structure and ground state.", "The gap in r²SCAN+rVV10 is typically 20 to 30% too narrow, by our tests.", "With spin–orbit coupling a gap in r²SCAN+rVV10 is usually too narrow, so it needn't be nearer the real one than the gap without."], "caution": "Some of these results are doubtful; see the notes after them.", "values": {"refractive_index_at_long_wavelengths": 2.2, "electronic_permittivity": 4.85, "refractive_index_at_589_nm": 2.35, "birefringence_at_long_wavelengths": 0.006, "birefringence_at_589_nm": 0.008, "abbe_number": null, "onset_of_direct_absorption_at_1_per_μm_eV": 2.84, "onset_above_band_gap_eV": 0.31, "onset_of_direct_absorption_at_10_per_μm_eV": 3.12, "direct_absorption_at_589_nm_per_μm": 0, "efficiency_of_an_ideal_solar_cell_0.5_μm_thick_by_direct_absorption_percent": 7.4}, "structure": {"cell": {"a": 8.081, "b": 4.663, "c": 8.099, "beta": 109.42}, "sites": [["Ba", "2m", 0.2521, 0, 0.7372], ["Ba", "2n", 0.2626, 0.5, 0.2683], ["Te", "1a", 0, 0, 0], ["Se", "1e", 0.5, 0.5, 0], ["S", "1f", 0, 0.5, 0.5], ["S", "1g", 0.5, 0, 0.5]], "relaxed_in": "r²SCAN+rVV10", "starting_structure": "a calculated one from the Alexandria database"}, "ground_state": {"method": "r²SCAN+rVV10", "program": "dft", "energy_above_hull_meV_per_atom": 29, "magnetic_order": "none"}, "notes_on_the_results": {"notes": ["Every transition is moved up by 0.48 eV, which makes the least direct gap 2.53 eV, as in HSE06. That is also its band gap.", "The transition across r²SCAN+rVV10's least direct gap, at Γ, is weak: its Kane energy 2|p|²/m is 0.29 eV, as a mean over polarisations. The first transition at that point whose mean Kane energy is 1 eV or more lies 0.44 eV higher.", "Direct absorption that is under 1 per μm, but can still matter in a thick piece, begins at the least direct gap of 2.53 eV.", "Some polarisation reaches 1 per μm at 2.66 eV, and at 2.93 eV all of them do, a spread of 0.26 eV. The first polarisation lies along b and the last perpendicular to the ab plane, 90° apart.", "Up to 10 eV, the mean ε₂, smoothed, has a peak of 7.5 at 7.1 eV.", "The mean index rises by 0.1566 from 656 to 486 nm, for an Abbe number of 8.6, which doesn't count, since the crystal absorbs at or near those wavelengths.", "Sunlight (AM1.5G) offers 5.9 mA/cm² above the band gap of 2.53 eV, of which a film 500 nm thick on a mirror, with no reflection at its front, absorbs 3.6. With only the radiative loss of a perfect absorber with that gap, a film's efficiency would be 7.4%.", "Spin–orbit coupling, which is left out, narrows the least direct gap by 0.18 eV, and may move the onsets by as much."]}, "run_times": {"this_property": ["HSE06 single point with band energies (8 atoms, 45 k-points, bands at 6 k-points): 22 s on 16 vCPUs (AMD EPYC).", "r²SCAN+rVV10 single point with independent-particle optics, 2 runs (8 atoms, 54 k-points): 32 s (1 k-point for the optics, 37 empty bands) and 10 min (70 empty bands) on 4 vCPUs (AMD EPYC).", "Together these used 48 vCPU-minutes."]}}